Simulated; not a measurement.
{"formula": "CaTiO3", "space_group": "Imma", "property": "electric field gradients and quadrupole couplings", "method": {"name": "r²SCAN", "program": "dft", "known_error": "In our tests on 74 crystals, 83 quadrupole couplings of various elements lay typically 10% from the measured ones, and within 25% four times in five, though small ones can be far off."}, "notes": ["The gradients are for atoms at rest. Vzz is the tensor's principal value of largest size. A coupling is the size of eQVzz/h, for the isotope's tabulated quadrupole moment Q (Stone, IAEA, INDC(NDS)-0833, 2021). A site's number counts its element's sites in the structure's order.", "The remaining notes are on the crystal's structure and ground state.", "The gap in r²SCAN is typically 20 to 30% too narrow, by our tests."], "caution": "Some of these results are doubtful; see the notes after them.", "structure": {"cell": {"a": 5.422, "b": 7.601, "c": 5.431}, "sites": [["Ca", "4e", 0, 0.25, 0.4881], ["Ti", "4a", 0, 0, 0], ["O", "4e", 0, 0.25, 0.9159], ["O", "8g", 0.25, 0.0456, 0.25]], "relaxed_in": "r²SCAN", "starting_structure": "a calculated one from the Materials Project"}, "values": {"sites": {"Ca": {"Vzz_1e21_V_per_m2": -2.35, "asymmetry": 0.44, "isotope": "43Ca", "quadrupole_coupling_size_MHz": 2.31, "highest_NQR_line_MHz": 0.486}, "Ti": {"Vzz_1e21_V_per_m2": -0.64, "asymmetry": 0.81, "Vzz_axis": "at 47° to its shortest bond (to O)", "isotope": "49Ti", "quadrupole_coupling_size_MHz": 3.83, "highest_NQR_line_MHz": 0.763}, "O1": {"Vzz_1e21_V_per_m2": -1.64, "asymmetry": 0.83, "isotope": "17O", "quadrupole_coupling_size_MHz": 1.01, "highest_NQR_line_MHz": 0.276}, "O2": {"Vzz_1e21_V_per_m2": 1.37, "asymmetry": 0.35, "isotope": "17O", "quadrupole_coupling_size_MHz": 0.85, "highest_NQR_line_MHz": 0.249}}}, "measured": ["Measured on CaTiO3 (Pnma): field gradient asymmetry 0.75 (for Ca, by solid-state nuclear magnetic resonance, on a powder).", "Measured on CaTiO3 (Pnma): quadrupole coupling 2.09 MHz (for Ca, for ⁴³Ca, by solid-state nuclear magnetic resonance, on a powder)."], "ground_state": {"method": "r²SCAN", "program": "dft", "energy_above_hull_meV_per_atom": 12, "magnetic_order": "none"}, "notes_on_the_results": {"notes": ["Where the asymmetry is near 1, Vzz's sign and axis say little.", "The remaining notes are on the crystal's structure and ground state.", "The crystal lies 12 meV per atom above another structure of this formula, a measured one (COD 1567488) in space group Pnma."]}, "run_times": {"this_property": ["r²SCAN single point with electric field gradients (10 atoms, 7×7×7 k-mesh): 9 s on 4 vCPUs (AMD EPYC)."]}}